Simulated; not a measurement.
{"formula": "SrBiAlS4", "space_group": "P2_1/m", "property": "dielectric response", "method": {"name": "r²SCAN perturbation theory for the field, and r²SCAN+rVV10 finite displacements for the vibrations, at 0 K", "program": "dft", "known_error": "In our tests of r²SCAN on salts of Pb or Bi, without spin–orbit coupling, no electronic permittivity under 10 was compared with a measurement."}, "notes": ["The indices and the reflectance, at normal incidence, hold well below the gap and above the vibrations, and the polarisability is by Clausius and Mossotti's relation. A single permittivity is a mean over directions, and the single index and the reflectance follow from the mean electronic permittivity. The principal indices are listed lowest first, and the birefringence is their spread.", "Tensors have x along a and y in the plane of a and b, and a Born tensor is that of the atom at its site's listed position, with a row for each direction of the field. An element's sites are numbered in the structure's order.", "The listed frequencies are harmonic, at Γ and transverse, with each degenerate set given once, and a negative one is imaginary. Stability away from Γ wasn't calculated.", "The remaining notes are on the crystal's structure and ground state.", "Without spin–orbit coupling, the gap in r²SCAN+rVV10 of a compound of Pb, Bi or Po can be far wider than the real one, as it is in PbTe and Bi₂Te₃.", "With spin–orbit coupling a gap in r²SCAN+rVV10 is usually too narrow, so it needn't be nearer the real one than the gap without."], "caution": "Some of these results are doubtful; see the notes after them.", "values": {"static_permittivity": null, "electronic_permittivity": 6.4, "ionic_permittivity": null, "refractive_index": 2.53, "principal_refractive_indices": [2.434, 2.538, 2.612], "birefringence": 0.178, "reflectance_below_the_gap": 0.188, "electronic_polarisability_Å3_per_formula_unit": 26.0, "static_permittivity_tensor": null, "electronic_permittivity_tensor": [[6.82, 0, -0.01], [0, 6.44, 0], [-0.01, 0, 5.92]], "born_charges_e": [{"site": "Sr", "mean": 2.95, "tensor": [[2.42, 0, -0.24], [0, 2.46, 0], [-0.31, 0, 3.97]]}, {"site": "Bi", "mean": 4.47, "tensor": [[5.37, 0, -0.11], [0, 4.09, 0], [0.15, 0, 3.97]]}, {"site": "Al", "mean": 2.16, "tensor": [[3.07, 0, 0.43], [0, 2.25, 0], [-0.32, 0, 1.15]]}, {"site": "S1", "mean": -2.29, "tensor": [[-3.1, 0, -0.23], [0, -1.89, 0], [-0.06, 0, -1.88]]}, {"site": "S2", "mean": -2.29, "tensor": [[-2.86, 0, 0.04], [0, -1.38, 0], [0.12, 0, -2.63]]}, {"site": "S3", "mean": -2.5, "tensor": [[-2.44, 0.47, 0.06], [0.65, -2.76, 0.52], [0.21, 0.31, -2.29]]}], "infrared_active_frequencies_cm-1": [-62, 27, 78, 101, 125, 136, 137, 145, 166, 179, 186, 224, 235, 282, 378, 438, 468, 489], "permittivity_that_each_adds": null, "other_optical_frequencies_cm-1": [-11, 45, 60, 70, 90, 91, 110, 119, 147, 150, 152, 180, 189, 199, 221, 244, 274, 374, 438, 469, 490], "highest_polar_longitudinal_frequency_cm-1": 516}, "structure": {"cell": {"a": 6.597, "b": 6.722, "c": 8.035, "beta": 107.67}, "sites": [["Sr", "2e", 0.2431, 0.25, 0.4406], ["Bi", "2e", 0.2717, 0.25, 0.9574], ["Al", "2e", 0.7336, 0.25, 0.8114], ["S", "2e", 0.9396, 0.25, 0.0887], ["S", "2e", 0.9374, 0.25, 0.6372], ["S", "4f", 0.495, 0.0043, 0.2421]], "relaxed_in": "r²SCAN+rVV10", "starting_structure": "a calculated one from the Alexandria database"}, "ground_state": {"method": "r²SCAN+rVV10", "program": "dft", "energy_above_hull_meV_per_atom": 71, "magnetic_order": "none"}, "notes_on_the_results": {"notes": ["The static permittivity is too unsure to count as a result. A vibration at Γ is imaginary, at 62i cm⁻¹, so in r²SCAN+rVV10 the crystal would distort, unless zero-point motion or heat holds it. The ions' response holds only at a minimum. Moving the atoms along the vibration at 62i cm⁻¹ would lower the space group to P2_1. From the electrons and the real vibrations alone, the static permittivity would be 15.3 along b, and from 16.4 to 20.6 in the plane of a and c, with a mean of 17.4. That leaves out a polar vibration that came out imaginary or at zero, so a real crystal's value may be far higher for a field along that vibration's dipole.", "The lowest optical vibration's kinetic energy is 80% S and 12% Sr, and the highest one's 63% Al and 36% S.", "By site, the lowest vibration's kinetic energy is 53% S1, 22% S2 and 12% Sr.", "The structure's symmetry forbids piezoelectricity."]}, "run_times": {"this_property": ["r²SCAN+rVV10 finite-difference Γ-point phonons with their ground state (14 atoms, 48 k-points): 2.0 min on 16 vCPUs (Intel Xeon).", "r²SCAN DFPT permittivity and Born charges with their ground state (14 atoms, 48 k-points, further k-points of its own for the field's response): 64 s on 16 vCPUs (Intel Xeon).", "Together these used 50 vCPU-minutes."]}}